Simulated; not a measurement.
{"film": "amorphous In–Ga–Zn oxide (In:Ga:Zn = 1:2:1)", "defect": "one added H", "method": "Plane-wave PAW DFT in VASP 6.6.1, with the potentials In_d, Ga_d_GW, Zn, O and H, at 450 eV, in a periodic amorphous cell of about 72 metal atoms, made self-consistent at the one k-point (¼, ¼, ¼). Each run begins with a rough one in PBEsol, which in a charged cell gives a BRMIX warning, as it starts from neutral atoms. Every run is a single point at a structure that r²SCAN relaxed in our DFT code, in a cell that a learned potential had quenched. A defect's structure is a minimum from a search about one site. It needn't be the lowest there, nor its charge the stable one. The cell has one defect for about 100 O, and a uniform background cancels any charge. Its O are matched to the perfect film's by the least movement, which also names any vacant site, and a distance from the defect is from the nearest of that site and its H. r²SCAN and LAK are meta-GGAs, and HSE06 is a screened hybrid. A shift is a core electron's binding energy, as XPS sees it, less its element's mean in the perfect cell. An initial-state shift has no hole, and is that of the depth of r²SCAN's 1s level, for the metals too. A shift with the hole comes from the cost in total energy of taking an electron from one atom's O 1s, In 3d, Ga 2p or Zn 2p shell and out of the cell, while the valence electrons relax, without spin, and the atoms and the other core electrons are held. That cost less the 1s level's depth is set against its mean over eight O, or two atoms of that metal, drawn at random from the perfect cell, and the difference is added to the initial-state shift. A defect's cell is aligned with the perfect one on the levels of the half of the atoms that lie furthest from the defect. The atoms described are any hydroxyl's O, the nearest metal to any H on metal and, where electrons are trapped, the nearby metal or pair of metals whose spheres gain most s electrons in r²SCAN. Beside an H, those must also match the metals that hold the electrons in our DFT code. If that leaves no O or no metal, the most changed one is added, which is that within 4 Å whose 1s level the defect moves most, up or down. In, Ga and Zn count as bonded to O within 2.65, 2.35 and 2.5 Å, and to H within 2.45, 2.2 and 2.25, and H to O within 1.3.", "film's_making": "The film is modelled by 8 cubic, periodic and stoichiometric cells of 171 atoms, with no surface and no hydrogen of their own. A learned potential cooled each from a melt, at 10 K/ps from 1,900 to 700 K, at no pressure. r²SCAN relaxed the cells to zero pressure, though a cube keeps a shear stress of about 1 GPa, and aged them: it put a vacancy (neutral, and +2) or a proton at each O, or a hydride beside each metal atom, relaxed, undid that and relaxed again, and kept any form that was over 0.04 eV lower with no O–O or metal–metal bond. A wider search can still find lower ones. A sputtered or ALD film isn't made so, and its structure may differ.", "known_errors": "An initial-state shift can have the wrong sign beside a defect: in our first 450 or so defects, r²SCAN's hole added 0.4 to 1.0 eV at a hydroxyl, and took 0.3 to 1.0 eV from a metal with trapped electrons, 0.2 ± 0.1 from a hydride's metal and 0.1 ± 0.2 from an O beside a vacancy. Beside a charged defect that was alone, with no free carriers, the shifts would be roughly 0.2 eV higher for each positive charge and lower for each negative one, which can be 100% of them, and that isn't added. The few drawn atoms leave the zero of the shifts with a hole unsure by about 0.04 eV, or 8% of a shift of 0.5 eV. In five defects' cells, a cutoff of 600 eV or four k-points moved r²SCAN's shifts by at most 0.01 eV, or 2% of their mean size. Between gases, such shifts were within about 5% of those of PySCF with all electrons, though each metal had only two or three gases. No larger cell was tried, and no second code has repeated a film.", "lab_check": "Against hydroxyls' measured O 1s shifts in eight crystalline hydroxides and oxyhydroxides, r²SCAN's were 14% (0.16 eV) off on average, mostly too small, which passes our bar of 25%. LAK's and HSE06's were 12% off. In amorphous InGaZnO₄, ZnGa₂O₄ and ZnAl₂O₄, seven separations of O 1s from a metal's line, less the same in that metal's own oxide, were 92% (0.23 eV) off in r²SCAN, which misses that bar, though the sources themselves scatter by 0.1 to 0.3 eV. The shifts of metal–metal bonds in GaSe and InSe had the right sign and were 33% too small, but are too few for a test. No shift at a vacancy or a hydride was checked.", "series": "XPS shifts: added H atoms in amorphous In–Ga–Zn oxide (In:Ga:Zn = 1:2:1)", "cell": {"name": "cell 2, site 80", "atoms_with_no_defect": "In18 Ga36 Zn18 O99", "side_Å": 12.88, "film's_density_g/cm³": 5.66}, "charge": "+1", "hydrogen_is": "a hydroxyl", "atoms_within_4_Å_of_the_defect_or_described_below,_by_their_numbers_in_this_cell,_xyz_in_Å": "H 171: 0.00 0.00 0.00; O 77: 0.71 -0.13 0.66; O 138: -1.53 -0.61 -1.20; O 130: 0.00 1.81 -1.65; Ga 36: 0.02 -1.68 1.85; O 135: -1.72 -1.16 1.62; O 118: 1.19 -1.13 -2.09; In 5: 2.33 -1.23 -0.39; O 75: -0.46 2.27 1.43; Zn 60: -2.30 0.68 1.34; In 9: 0.99 1.18 2.47; Ga 32: 0.09 2.94 -0.22; Ga 31: 1.01 0.66 -2.70; Ga 25: -1.85 1.08 -2.06; O 104: 0.99 -2.76 0.75; Ga 42: -0.62 -1.66 -2.46; O 103: -2.51 1.71 -0.36; O 105: 2.90 0.91 -0.96; O 142: 1.16 -0.81 3.15; O 90: -0.54 0.09 -3.57; In 13: -3.44 -1.21 -0.51; O 168: 3.00 1.42 1.94; Ga 19: 3.21 2.22 0.28; O 80: -0.56 -3.43 -1.80; O 123: 1.85 3.54 0.19", "atoms": [{"line": "O 1s of atom 77", "is": "a hydroxyl's O", "neighbours_(and_how_many_O_each_metal_has)": "Ga at 2.07 Å (5 O), In at 2.23 Å (6 O), In at 2.25 Å (5 O); H at 0.978 Å", "from_the_defect_Å": 0.98, "in_the_perfect_film": "Ga at 2.00 Å (5 O), Zn at 2.10 Å (5 O), In at 2.11 Å (5 O), In at 2.12 Å (5 O)", "moved_from_there_Å": 0.29, "initial-state_shift_in_r²SCAN_eV": 0.63, "of_which_the_change_from_the_perfect_film_eV": 1.06, "shift_with_the_hole_eV": {"r²SCAN": 1.27, "LAK": 1.41, "HSE06": 1.28}}, {"line": "In 3d of atom 5", "is": "the most changed metal within 4 Å", "neighbours": "O at 2.02, 2.05, 2.23, 2.29, 2.33 and 2.60 Å; nearest metal Ga at 3.24 Å", "from_the_defect_Å": 2.66, "in_the_perfect_film": "O at 2.05, 2.06, 2.12, 2.26 and 2.26 Å; nearest metal Ga at 3.06 Å", "moved_from_there_Å": 0.37, "initial-state_shift_in_r²SCAN_eV": 0.33, "of_which_the_change_from_the_perfect_film_eV": 0.31, "shift_with_the_hole_eV": {"r²SCAN": 0.32, "LAK": 0.35, "HSE06": 0.33}}], "other_atoms_within_4_Å": {"columns": "the atom (and its neighbours), its distance from the defect in Å, its initial-state shift in r²SCAN, and the change in that from the perfect film, in eV", "rows": ["O 138 (InGa2) 2.04 -0.26 0.17", "O 130 (Ga3) 2.45 0.28 -0.09", "Ga 36 (5 O) 2.50 -0.05 0.22", "O 135 (GaZn2, was InGaZn2) 2.63 -0.10 0.11", "O 118 (InGa2) 2.65 0.18 -0.01", "O 75 (InGa2Zn) 2.72 0.29 0.07", "Zn 60 (5 O) 2.74 0.08 0.07", "In 9 (5 O) 2.91 0.23 0.23", "Ga 32 (4 O) 2.95 0.26 -0.02", "Ga 31 (4 O) 2.96 0.20 -0.02", "Ga 25 (5 O) 2.97 -0.15 -0.03", "O 104 (In2Ga) 3.03 -0.05 0.07", "Ga 42 (5 O) 3.03 -0.12 -0.06", "O 103 (Ga2Zn) 3.06 -0.16 -0.12", "O 105 (In2Ga) 3.19 0.02 -0.15", "O 142 (InGaZn2) 3.45 0.40 0.38", "O 90 (InGa3) 3.61 -0.17 -0.10", "In 13 (4 O, was 5 O) 3.68 0.29 0.18", "O 168 (InGa2) 3.85 0.21 0.01", "Ga 19 (4 O) 3.91 0.24 -0.06", "O 80 (InGa2) 3.92 0.14 -0.07", "O 123 (Ga3) 3.99 0.78 -0.04"]}, "initial-state_shifts_in_r²SCAN_of_the_cell's_98_O_other_than_a_hydroxyl's": {"mean_change_from_the_perfect_film_of_the_13_within_4_Å_eV": 0.02, "greatest_eV": {"here": 0.78, "at_the_same_sites_in_the_perfect_film": 0.82}, "number_over_+0.8_eV": {"here": 0, "at_the_same_sites_in_the_perfect_film": 1}}, "rough_addition_to_the_shifts_beside_the_defect_if_it_were_alone,_with_no_background_or_free_carriers,_as_a_point_charge_in_the_film's_calculated_static_permittivity_eV": 0.21, "mean_seconds_for_one_hole_on_16_vCPUs,_with_the_last_two_starting_from_r²SCAN's_orbitals": {"the start in PBEsol": 302, "r²SCAN": 461, "LAK": 462, "HSE06": 2698}, "run_times": ["r²SCAN ground state, with core levels and field gradients, in VASP, 2 runs (171 to 172 atoms): 745 to 840 s each on 16 vCPUs (AMD EPYC).", "single points with a core hole in r²SCAN, then LAK, then HSE06, in VASP, 2 runs (172 atoms): 3,717 to 4,130 s each on 16 vCPUs (Intel Xeon).", "LAK ground state, with core levels and field gradients, in VASP (172 atoms): 1,045 s on 16 vCPUs (AMD EPYC).", "HSE06 ground state, with core levels and field gradients, in VASP (172 atoms): 3,221 s on 16 vCPUs (Intel Xeon)."]}